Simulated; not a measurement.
{"formula": "K2NbSi6O15", "space_group": "P-1", "property": "relaxed structure and formation energy", "method": {"name": "r²SCAN", "program": "dft", "known_error": "On oxides and halides in our tests, it missed measured formation enthalpies by 0.07 eV per atom and volumes by 1% on average. Its competing phases and elements may have used any of our builds. Put on one zero, their energies agreed within 0.13 meV per atom in nine of ten, but about one magnetic run in fifty ended in another state."}, "notes": ["A learned potential took the relaxation's first steps, and DFT finished it. No distortion of lower symmetry was looked for, except any that an order of spins or orbitals brings, so the crystal may be unstable against one.", "The hull is built from a list of measured and predicted phases of these elements, in the same method. Most of those were relaxed by a learned potential and then loosely by DFT, which in a few left the potential's cell as it was.", "In our tests the cohesive energies of 22 transition metals missed by 0.4 eV per atom on average, and a compound carries its elements' errors in proportion.", "A label such as Si1 counts that element's sites, in the structure's order.", "The formation energy is relative to bcc K, bcc Nb, diamond Si and O₂ molecules.", "Our list of phases has no other structure of this formula, so none was compared.", "r²SCAN can choose the wrong magnetic order, or give one to a crystal that really has none."], "caution": "Some of these results are doubtful; see the notes after them.", "structure": {"cell": {"a": 6.961, "b": 7.339, "c": 7.608, "alpha": 100.22, "beta": 105.14, "gamma": 112.51}, "sites": [["K", "2i", 0.2943, 0.7192, 0.8198], ["Nb", "1a", 0, 0, 0], ["Si", "2i", 0.1512, 0.8329, 0.3659], ["Si", "2i", 0.3036, 0.1894, 0.742], ["Si", "2i", 0.3198, 0.5017, 0.3179], ["O", "1h", 0.5, 0.5, 0.5], ["O", "2i", 0.1136, 0.2628, 0.6593], ["O", "2i", 0.1253, 0.275, 0.1951], ["O", "2i", 0.1901, 0.9036, 0.1874], ["O", "2i", 0.2109, 0.6434, 0.3972], ["O", "2i", 0.2776, 0.102, 0.9164], ["O", "2i", 0.2952, 0.0169, 0.5697], ["O", "2i", 0.4543, 0.6069, 0.1872]], "relaxed_in": "r²SCAN", "before_relaxation": {"source": "a guess, made by putting other elements into another crystal's structure, and relaxing or resizing it with learned potentials", "space_group": "P-1", "cell": {"a": 6.982, "b": 7.333, "c": 7.616, "alpha": 99.55, "beta": 105.66, "gamma": 112.56}, "sites": [["K", "2i", 0.2871, 0.7078, 0.8242], ["Nb", "1a", 0, 0, 0], ["Si", "2i", 0.1493, 0.8328, 0.37], ["Si", "2i", 0.3024, 0.1887, 0.7396], ["Si", "2i", 0.3189, 0.5009, 0.3155], ["O", "1h", 0.5, 0.5, 0.5], ["O", "2i", 0.1137, 0.2622, 0.6515], ["O", "2i", 0.1234, 0.2759, 0.1928], ["O", "2i", 0.177, 0.9075, 0.1899], ["O", "2i", 0.2106, 0.6433, 0.394], ["O", "2i", 0.2653, 0.1004, 0.9125], ["O", "2i", 0.2989, 0.0156, 0.573], ["O", "2i", 0.4545, 0.6088, 0.1856]]}}, "values": {"formation_energy_eV_per_atom": -2.913, "energy_above_hull_meV_per_atom": 0, "cohesive_energy_eV_per_atom": 6.19, "band_gap_eV": 0.98, "gap_is_direct": false, "least_direct_gap_eV": 0.99, "density_g_per_cm3": 2.92, "volume_Å3_per_atom": 13.72, "magnetic_order": "ferromagnetic", "kind_of_order_is_decided_in_this_method": false, "net_moment_μB_per_formula_unit": 1.0, "dimensions_of_bonding": 3, "is_polar": false, "nearest_neighbours_Å": {"Si–O": 1.59, "Nb–O": 1.99, "K–O": 2.75}, "neighbours": {"K": "10 O at 2.75 to 3.46 Å [2 more O at 3.57 to 3.62 Å]", "Nb": "6 O (2 at 1.99, 2 at 2.09 and 2 at 2.10 Å) [NbO₆ octahedron, angles 84 to 96°]", "Si1, Si2 and Si3": "4 O at 1.59 to 1.64 Å [SiO₄ tetrahedron, angles 103 to 115°]", "O1": "2 Si at 1.61 Å (180° apart)", "O2 and O7": "2 Si at 1.62 to 1.64 Å (131 to 149° apart) and 1 K at 2.97 to 3.14 Å", "O3": "1 Si at 1.59 Å, 1 Nb at 1.99 Å (Si–O–Nb 153°) and 1 K at 2.91 Å", "O4": "1 Si at 1.59 Å, 1 Nb at 2.09 Å (Si–O–Nb 129°) and 1 K at 3.26 Å", "O5 and O8": "2 Si at 1.62 to 1.64 Å (128 to 142° apart) and 2 K at 3.02 to 3.46 Å", "O6": "1 Si at 1.59 Å, 1 Nb at 2.10 Å (Si–O–Nb 129°) and 2 K at 2.75 and 2.83 Å"}, "shortest_distances_of_other_pairs_Å": {"Si–Si": 2.94, "Nb–Si": 3.32, "K–Si": 3.51, "K–Nb": 3.74, "K–K": 3.94}, "lowest_mixture_of_other_formulas": [{"formula": "K2Si7O15", "space_group": "Cc", "share_of_atoms": 0.568, "formation_energy_eV_per_atom": -2.923, "structure_is_by_analogy": true}, {"formula": "KNbSi2O7", "space_group": "P4bm", "share_of_atoms": 0.396, "formation_energy_eV_per_atom": -2.938, "structure_is_from": "the Materials Project"}, {"formula": "SiO2", "space_group": "P3_221", "share_of_atoms": 0.027, "formation_energy_eV_per_atom": -3.021, "structure_is_from": "the Materials Project"}, {"formula": "Nb5Si3", "space_group": "I4/mcm", "share_of_atoms": 0.009, "formation_energy_eV_per_atom": -0.738, "structure_is_from": "the Materials Project"}], "energy_above_that_mixture_meV_per_atom": -1}, "notes_on_the_results": {"notes": ["Another state ties with parallel spins, which are shown by convention.", "The lowest orders that were compared lie within 1 meV per magnetic atom of each other, so in this method the crystal would order only below about 10 K, if at all, unless other pairs of spins couple more strongly.", "Through its 6 O, Nb shares corners with 6 Si. Through its 4 O, each Si shares corners with 1 Nb and 3 Si (Si–O–Si 128 to 180°). That count leaves out K.", "The magnetic order is undecided, since the lowest states are too close to rank with confidence.", "The band gap is indirect, from the zone-boundary point k = (−0.5, 0.5, 0.5) to the zone-boundary point k = (0.5, −0.5, 0). Both edges of the gap belong to the majority spin. The least direct gap within one spin lies at the zone-boundary point k = (0.5, −0.5, 0). Here k is in the reciprocal axes of the conventional cell.", "Without a U, the gap in r²SCAN of a compound with moments on an open d shell can be several times too narrow."]}, "run_times": {"relaxation_and_ground_state": ["The learned potential PET-MAD, first guess at the structure, which DFT may not use (24 atoms): 14 s on 4 vCPUs (AMD EPYC).", "r²SCAN single point, 16 runs: from 14 s (24 atoms, 64 k-points, light settings) to 2.1 min (48 atoms, 75 k-points, spin-polarised) on 16 vCPUs (Intel Xeon), summing to 11 min.", "r²SCAN relaxation (24 atoms, 72 k-points, spin-polarised, 7 steps): 66 s on 16 vCPUs (Intel Xeon).", "r²SCAN single point with band energies, 2 runs (24 atoms, 150 k-points, spin-polarised): 44 s (bands at 29 k-points) and 1.9 min (bands at 247 k-points) on 16 vCPUs (Intel Xeon).", "Together these used 3.9 vCPU-hours."]}}